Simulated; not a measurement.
{"material": "amorphous Al₀.₆Zr₀.₄O₁.₄₆N₀.₁₆ on GaN", "family": "amorphous insulators on GaN and silicon carbide", "design": {"channel": "GaN", "host": "Al", "guest": "Zr", "share": 0.4, "nitrogen": 0.1}, "what": "one periodic stack of amorphous Al₀.₆Zr₀.₄O₁.₄₆N₀.₁₆ and GaN(0001), with two interfaces", "formula": "Al27Ga120Zr18H18N127O75", "method": "Quenched from the melt with the learned potential PET-MAD, and partly relaxed in r²SCAN with the channel's inner planes held. The barriers use this stack's line-up, HSE06 edges for the channel, and dielectric-dependent PBE0 edges for the vibrating glass. The channel is two mirrored halves, whose backs are capped with hydrogen and face each other across a gap.", "check_against_measurements": {"summary": "Barriers for holes were compared with 18 photoemission values from three groups, mostly of simple oxides on GaN. A change of insulator within one group's values was 0.63 eV off, against 1.03 eV for predicting no change, but among the metal oxides alone it was hardly better than predicting no change. Barriers for electrons failed the same check (1.6 eV off, no better than no change), and oxynitrides, the interface's own dipole and the other properties are unchecked.", "properties": {"barrier for holes": {"bar": "missed, with an error in a change of 0.63 eV, where 0.5 was allowed and predicting no change gives 1.03", "least_change_taken_as_resolved": "0.65 eV"}}, "failed": {"barrier for electrons": "an error in a change of 1.63 eV, against a bar of 0.50 and 1.60 for predicting no change"}}, "known_limit": "Against 12 measured cases on GaN and SiC, ten of this method's conduction edges were within about 0.8 eV, as often high as low. MgO's was about 3 eV too low, and that of an oxide of Al and Ti 1.5 eV too high. So a change in the barrier for electrons between insulators was no better than predicting none.", "caveats": ["By our own rule, a cell is partly crystallised if its cations' strongest Bragg peak is over half a perfect crystal's. Glassy ones have 0.15 to 0.4 of it, and some lie between.", "The hybrid's gaps of these glasses can miss those of real films by about 2 eV either way. Silica's is 9.9 eV against a measured 8.9 (Afanas'ev and Stesmans, 2000), and MgO's barriers on GaN are 2.3 eV for holes and 0.1 for electrons, against a measured 1.2 and 2.8 (Supardan and colleagues, 2019)."], "against_photoemission": "This very pair wasn't compared. In the check's Al₂O₃ on GaN, the insulator's conduction edge over the channel's valence edge is 0.13 eV above the median of 3 series of measurements (whose values span 0.8 eV), and the barrier for holes is within 0.1 eV of the median of 2 series of measurements (whose values span 0.8 eV). In the check's Al₀.₆₄Ti₀.₃₆O₁.₆₈ on GaN, the insulator's conduction edge over the channel's valence edge is 1.55 eV above one group's measured value, and the barrier for holes is 0.66 eV above one group's measured value. Nitrogen moves the valence edge, and this design may miss by another amount.", "quench_ps": 13.8, "partly_crystallised": false, "strongest_bragg_peak_of_the_cations": 0.208, "barriers_ev": {"electrons": 1.978, "holes": 0.618}, "r2scan_gap_at_one_k_point_ev": 1.772, "largest_force_left_ev_angstrom": 0.074, "structure_from_learned_potential": {"lattice_angstrom": [[9.567, 5.524, 0.0], [-9.567, 5.524, 0.0], [0.0, 0.0, 45.317]], "sites_fractional": [["Ga", 0.0045, 0.5057, 0.6212], ["Ga", 0.1739, 0.8352, 0.6192], ["Ga", 0.005, 0.0017, 0.6167], ["Ga", 0.1732, 0.3365, 0.6175], ["Ga", 0.3379, 0.6692, 0.6181], ["Ga", 0.3427, 0.1738, 0.6205], ["Ga", 0.5061, 0.5026, 0.6172], ["Ga", 0.6706, 0.8346, 0.6165], ["Ga", 0.5076, 0.0014, 0.6186], ["Ga", 0.6705, 0.3317, 0.62], ["Ga", 0.844, 0.6723, 0.6188], ["Ga", 0.8356, 0.1668, 0.619], ["N", 0.1695, 0.6664, 0.6047], ["N", 0.3409, 0.0056, 0.6064], ["N", 0.1741, 0.1692, 0.605], ["N", 0.3368, 0.502, 0.6041], ["N", 0.5044, 0.8353, 0.6035], ["N", 0.5076, 0.3362, 0.6048], ["N", 0.6749, 0.6692, 0.6048], ["N", 0.8375, 0.0028, 0.604], ["N", 0.6719, 0.167, 0.6047], ["N", 0.8358, 0.5008, 0.6059], ["N", 0.0097, 0.8383, 0.604], ["N", 0.0031, 0.3358, 0.6067], ["Ga", 0.1665, 0.6662, 0.5619], ["Ga", 0.3342, 0.0009, 0.5624], ["Ga", 0.1683, 0.167, 0.5617], ["Ga", 0.3336, 0.5006, 0.5613], ["Ga", 0.5001, 0.8336, 0.5611], ["Ga", 0.5011, 0.3332, 0.5618], ["Ga", 0.6681, 0.6668, 0.5615], ["Ga", 0.8337, 0.0007, 0.5612], ["Ga", 0.6672, 0.1667, 0.5617], ["Ga", 0.8335, 0.4998, 0.5625], ["Ga", 0.0014, 0.8337, 0.5613], ["Ga", 0.0001, 0.3341, 0.5624], ["N", 0.0, 0.5, 0.5477], ["N", 0.1667, 0.8333, 0.5477], ["N", 0.0, 0.0, 0.5477], ["N", 0.1667, 0.3333, 0.5477], ["N", 0.3333, 0.6667, 0.5477], ["N", 0.3333, 0.1667, 0.5477], ["N", 0.5, 0.5, 0.5477], ["N", 0.6667, 0.8333, 0.5477], ["N", 0.5, 0.0, 0.5477], ["N", 0.6667, 0.3333, 0.5477], ["N", 0.8333, 0.6667, 0.5477], ["N", 0.8333, 0.1667, 0.5477], ["Ga", 0.0, 0.5, 0.5045], ["Ga", 0.1667, 0.8333, 0.5045], ["Ga", 0.0, 0.0, 0.5045], ["Ga", 0.1667, 0.3333, 0.5045], ["Ga", 0.3333, 0.6667, 0.5045], ["Ga", 0.3333, 0.1667, 0.5045], ["Ga", 0.5, 0.5, 0.5045], ["Ga", 0.6667, 0.8333, 0.5045], ["Ga", 0.5, 0.0, 0.5045], ["Ga", 0.6667, 0.3333, 0.5045], ["Ga", 0.8333, 0.6667, 0.5045], ["Ga", 0.8333, 0.1667, 0.5045], ["N", 0.1667, 0.6667, 0.4904], ["N", 0.3333, 1.0, 0.4904], ["N", 0.1667, 0.1667, 0.4904], ["N", 0.3333, 0.5, 0.4904], ["N", 0.5, 0.8333, 0.4904], ["N", 0.5, 0.3333, 0.4904], ["N", 0.6667, 0.6667, 0.4904], ["N", 0.8333, 1.0, 0.4904], ["N", 0.6667, 0.1667, 0.4904], ["N", 0.8333, 0.5, 0.4904], ["N", 0.0, 0.8333, 0.4904], ["N", 1.0, 0.3333, 0.4904], ["Ga", 0.1667, 0.6667, 0.4472], ["Ga", 0.3333, 1.0, 0.4472], ["Ga", 0.1667, 0.1667, 0.4472], ["Ga", 0.3333, 0.5, 0.4472], ["Ga", 0.5, 0.8333, 0.4472], ["Ga", 0.5, 0.3333, 0.4472], ["Ga", 0.6667, 0.6667, 0.4472], ["Ga", 0.8333, 1.0, 0.4472], ["Ga", 0.6667, 0.1667, 0.4472], ["Ga", 0.8333, 0.5, 0.4472], ["Ga", 0.0, 0.8333, 0.4472], ["Ga", 1.0, 0.3333, 0.4472], ["N", 0.0, 0.5, 0.4331], ["N", 0.1667, 0.8333, 0.4331], ["N", 0.0, 0.0, 0.4331], ["N", 0.1667, 0.3333, 0.4331], ["N", 0.3333, 0.6667, 0.4331], ["N", 0.3333, 0.1667, 0.4331], ["N", 0.5, 0.5, 0.4331], ["N", 0.6667, 0.8333, 0.4331], ["N", 0.5, 0.0, 0.4331], ["N", 0.6667, 0.3333, 0.4331], ["N", 0.8333, 0.6667, 0.4331], ["N", 0.8333, 0.1667, 0.4331], ["Ga", 0.0, 0.5, 0.3899], ["Ga", 0.1667, 0.8333, 0.3899], ["Ga", 0.0, 0.0, 0.3899], ["Ga", 0.1667, 0.3333, 0.3899], ["Ga", 0.3333, 0.6667, 0.3899], ["Ga", 0.3333, 0.1667, 0.3899], ["Ga", 0.5, 0.5, 0.3899], ["Ga", 0.6667, 0.8333, 0.3899], ["Ga", 0.5, 0.0, 0.3899], ["Ga", 0.6667, 0.3333, 0.3899], ["Ga", 0.8333, 0.6667, 0.3899], ["Ga", 0.8333, 0.1667, 0.3899], ["N", 0.1667, 0.6667, 0.3758], ["N", 0.3333, 1.0, 0.3758], ["N", 0.1667, 0.1667, 0.3758], ["N", 0.3333, 0.5, 0.3758], ["N", 0.5, 0.8333, 0.3758], ["N", 0.5, 0.3333, 0.3758], ["N", 0.6667, 0.6667, 0.3758], ["N", 0.8333, 1.0, 0.3758], ["N", 0.6667, 0.1667, 0.3758], ["N", 0.8333, 0.5, 0.3758], ["N", 0.0, 0.8333, 0.3758], ["N", 1.0, 0.3333, 0.3758], ["H", 0.3333, 1.0, 0.3533], ["H", 0.1667, 0.1667, 0.3533], ["H", 0.3333, 0.5, 0.3533], ["H", 0.5, 0.8333, 0.3533], ["H", 0.6667, 0.6667, 0.3533], ["H", 0.6667, 0.1667, 0.3533], ["H", 0.8333, 0.5, 0.3533], ["H", 0.0, 0.8333, 0.3533], ["H", 1.0, 0.3333, 0.3533], ["Ga", 0.9992, 0.4983, 0.0002], ["Ga", 0.1613, 0.8307, 0.0009], ["Ga", 0.9946, 0.0014, 0.9995], ["Ga", 0.1652, 0.3353, 0.0019], ["Ga", 0.3337, 0.6745, 0.998], ["Ga", 0.3288, 0.1674, 0.9989], ["Ga", 0.4939, 0.4963, 0.0034], ["Ga", 0.6675, 0.8334, 0.001], ["Ga", 0.497, 0.0061, 0.999], ["Ga", 0.6651, 0.3368, 0.9984], ["Ga", 0.8344, 0.6662, 0.9999], ["Ga", 0.833, 0.169, 0.0004], ["N", 0.1644, 0.6658, 0.0141], ["N", 0.328, 0.9999, 0.014], ["N", 0.163, 0.1668, 0.0143], ["N", 0.3305, 0.506, 0.0143], ["N", 0.5024, 0.8396, 0.0132], ["N", 0.4957, 0.3305, 0.015], ["N", 0.6648, 0.664, 0.0141], ["N", 0.8308, 0.0021, 0.0147], ["N", 0.6663, 0.1694, 0.0132], ["N", 0.8332, 0.4995, 0.0139], ["N", 0.9954, 0.835, 0.0143], ["N", 0.9984, 0.3334, 0.0148], ["Ga", 0.1667, 0.6664, 0.0571], ["Ga", 0.3328, 0.0002, 0.057], ["Ga", 0.1666, 0.1662, 0.0572], ["Ga", 0.3327, 0.5015, 0.0575], ["Ga", 0.5002, 0.8344, 0.0567], ["Ga", 0.4996, 0.332, 0.0575], ["Ga", 0.6672, 0.6666, 0.0575], ["Ga", 0.8336, 0.0006, 0.0575], ["Ga", 0.6665, 0.167, 0.0567], ["Ga", 0.8331, 0.4996, 0.057], ["Ga", 0.9994, 0.8337, 0.0572], ["Ga", 0.9996, 0.3334, 0.0577], ["N", 0.0, 0.5, 0.0714], ["N", 0.1667, 0.8333, 0.0714], ["N", 0.0, 0.0, 0.0714], ["N", 0.1667, 0.3333, 0.0714], ["N", 0.3333, 0.6667, 0.0714], ["N", 0.3333, 0.1667, 0.0714], ["N", 0.5, 0.5, 0.0714], ["N", 0.6667, 0.8333, 0.0714], ["N", 0.5, 0.0, 0.0714], ["N", 0.6667, 0.3333, 0.0714], ["N", 0.8333, 0.6667, 0.0714], ["N", 0.8333, 0.1667, 0.0714], ["Ga", 0.0, 0.5, 0.1146], ["Ga", 0.1667, 0.8333, 0.1146], ["Ga", 0.0, 0.0, 0.1146], ["Ga", 0.1667, 0.3333, 0.1146], ["Ga", 0.3333, 0.6667, 0.1146], ["Ga", 0.3333, 0.1667, 0.1146], ["Ga", 0.5, 0.5, 0.1146], ["Ga", 0.6667, 0.8333, 0.1146], ["Ga", 0.5, 0.0, 0.1146], ["Ga", 0.6667, 0.3333, 0.1146], ["Ga", 0.8333, 0.6667, 0.1146], ["Ga", 0.8333, 0.1667, 0.1146], ["N", 0.1667, 0.6667, 0.1287], ["N", 0.3333, 1.0, 0.1287], ["N", 0.1667, 0.1667, 0.1287], ["N", 0.3333, 0.5, 0.1287], ["N", 0.5, 0.8333, 0.1287], ["N", 0.5, 0.3333, 0.1287], ["N", 0.6667, 0.6667, 0.1287], ["N", 0.8333, 1.0, 0.1287], ["N", 0.6667, 0.1667, 0.1287], ["N", 0.8333, 0.5, 0.1287], ["N", 0.0, 0.8333, 0.1287], ["N", 1.0, 0.3333, 0.1287], ["Ga", 0.1667, 0.6667, 0.1719], ["Ga", 0.3333, 1.0, 0.1719], ["Ga", 0.1667, 0.1667, 0.1719], ["Ga", 0.3333, 0.5, 0.1719], ["Ga", 0.5, 0.8333, 0.1719], ["Ga", 0.5, 0.3333, 0.1719], ["Ga", 0.6667, 0.6667, 0.1719], ["Ga", 0.8333, 1.0, 0.1719], ["Ga", 0.6667, 0.1667, 0.1719], ["Ga", 0.8333, 0.5, 0.1719], ["Ga", 0.0, 0.8333, 0.1719], ["Ga", 1.0, 0.3333, 0.1719], ["N", 0.0, 0.5, 0.1861], ["N", 0.1667, 0.8333, 0.1861], ["N", 0.0, 0.0, 0.1861], ["N", 0.1667, 0.3333, 0.1861], ["N", 0.3333, 0.6667, 0.1861], ["N", 0.3333, 0.1667, 0.1861], ["N", 0.5, 0.5, 0.1861], ["N", 0.6667, 0.8333, 0.1861], ["N", 0.5, 0.0, 0.1861], ["N", 0.6667, 0.3333, 0.1861], ["N", 0.8333, 0.6667, 0.1861], ["N", 0.8333, 0.1667, 0.1861], ["Ga", 0.0, 0.5, 0.2292], ["Ga", 0.1667, 0.8333, 0.2292], ["Ga", 0.0, 0.0, 0.2292], ["Ga", 0.1667, 0.3333, 0.2292], ["Ga", 0.3333, 0.6667, 0.2292], ["Ga", 0.3333, 0.1667, 0.2292], ["Ga", 0.5, 0.5, 0.2292], ["Ga", 0.6667, 0.8333, 0.2292], ["Ga", 0.5, 0.0, 0.2292], ["Ga", 0.6667, 0.3333, 0.2292], ["Ga", 0.8333, 0.6667, 0.2292], ["Ga", 0.8333, 0.1667, 0.2292], ["N", 0.1667, 0.6667, 0.2434], ["N", 0.3333, 1.0, 0.2434], ["N", 0.1667, 0.1667, 0.2434], ["N", 0.3333, 0.5, 0.2434], ["N", 0.5, 0.8333, 0.2434], ["N", 0.5, 0.3333, 0.2434], ["N", 0.6667, 0.6667, 0.2434], ["N", 0.8333, 1.0, 0.2434], ["N", 0.6667, 0.1667, 0.2434], ["N", 0.8333, 0.5, 0.2434], ["N", 0.0, 0.8333, 0.2434], ["N", 1.0, 0.3333, 0.2434], ["H", 0.3333, 1.0, 0.2659], ["H", 0.1667, 0.1667, 0.2659], ["H", 0.3333, 0.5, 0.2659], ["H", 0.5, 0.8333, 0.2659], ["H", 0.6667, 0.6667, 0.2659], ["H", 0.6667, 0.1667, 0.2659], ["H", 0.8333, 0.5, 0.2659], ["H", 0.0, 0.8333, 0.2659], ["H", 1.0, 0.3333, 0.2659], ["Zr", 0.1454, 0.9881, 0.9369], ["N", 0.1672, 0.1138, 0.7682], ["O", 0.6806, 0.6747, 0.6973], ["N", 0.9158, 0.893, 0.7853], ["O", 0.9995, 0.4752, 0.9589], ["N", 0.7325, 0.6156, 0.8049], ["Zr", 0.9288, 0.3279, 0.8087], ["Al", 0.0377, 0.7007, 0.6824], ["O", 0.8707, 0.4797, 0.9013], ["Al", 0.5168, 0.7478, 0.8225], ["Al", 0.5102, 0.6661, 0.6786], ["O", 0.495, 0.9, 0.8253], ["O", 0.715, 0.8308, 0.9614], ["Zr", 0.8213, 0.3737, 0.6909], ["O", 0.1266, 0.8149, 0.9606], ["N", 0.6107, 0.7289, 0.8557], ["O", 0.0207, 0.8347, 0.706], ["Al", 0.6879, 0.4071, 0.8926], ["Al", 0.0684, 0.6941, 0.8231], ["O", 0.8264, 0.6435, 0.9585], ["Al", 0.3204, 0.3453, 0.9455], ["O", 0.3695, 0.9709, 0.706], ["Al", 0.3868, 0.9241, 0.8519], ["Zr", 0.5906, 0.4186, 0.823], ["Al", 0.8633, 0.5874, 0.78], ["Zr", 0.4586, 0.5595, 0.8816], ["O", 0.543, 0.7034, 0.9146], ["Zr", 0.1954, 0.5198, 0.7156], ["O", 0.7037, 0.148, 0.7936], ["O", 0.2863, 0.9548, 0.9133], ["O", 0.3714, 0.2203, 0.6609], ["Al", 0.013, 0.1732, 0.6729], ["N", 0.4318, 0.4097, 0.8489], ["O", 0.1709, 0.3466, 0.96], ["O", 0.5229, 0.2548, 0.9047], ["Al", 0.9889, 0.084, 0.7854], ["O", 0.3243, 0.2595, 0.7116], ["Al", 0.0136, 0.3306, 0.9439], ["O", 0.5212, 0.9872, 0.6599], ["O", 0.9317, 0.2964, 0.8534], ["O", 0.2749, 0.9575, 0.773], ["O", 0.4619, 0.2615, 0.7986], ["O", 0.9897, 0.0157, 0.6576], ["O", 0.8699, 0.1728, 0.9593], ["O", 0.8989, 0.7185, 0.6578], ["O", 0.674, 0.2938, 0.6597], ["O", 0.154, 0.0865, 0.8968], ["Zr", 0.6458, 0.8964, 0.8882], ["Zr", 0.968, 0.1409, 0.8686], ["Al", 0.4934, 0.2002, 0.9427], ["O", 0.68, 0.8525, 0.8042], ["Zr", 0.9924, 0.6353, 0.9317], ["O", 0.9862, 0.0067, 0.9581], ["Zr", 0.4627, 0.1915, 0.7002], ["O", 0.2233, 0.396, 0.7475], ["Al", 0.665, 0.9759, 0.6767], ["O", 0.5285, 0.9507, 0.7525], ["O", 0.3489, 0.3773, 0.9079], ["O", 0.6714, 0.835, 0.658], ["O", 0.2003, 0.7065, 0.706], ["O", 0.6136, 0.7391, 0.7515], ["O", 0.1716, 0.3149, 0.6597], ["O", 0.4858, 0.1719, 0.7467], ["O", 0.1452, 0.6452, 0.9068], ["Al", 0.0818, 0.9005, 0.7758], ["O", 0.6756, 0.3718, 0.8547], ["O", 0.7394, 0.2085, 0.726], ["Al", 0.3513, 0.1454, 0.7734], ["O", 0.7408, 0.0341, 0.8559], ["O", 0.2672, 0.5277, 0.8643], ["O", 0.1451, 0.3941, 0.8043], ["O", 0.1687, 0.244, 0.8523], ["Al", 0.7039, 0.0191, 0.8171], ["O", 0.3333, 0.0566, 0.8564], ["Zr", 0.4053, 0.8741, 0.9297], ["O", 0.0275, 0.3198, 0.9053], ["Zr", 0.0571, 0.4838, 0.8773], ["O", 0.4527, 0.8823, 0.8838], ["O", 0.3562, 0.5167, 0.6982], ["O", 0.8867, 0.5664, 0.7049], ["Zr", 0.8127, 0.7936, 0.8324], ["N", 0.3212, 0.1827, 0.9562], ["O", 0.6489, 0.5432, 0.9023], ["Al", 0.627, 0.1437, 0.7587], ["O", 0.2736, 0.6436, 0.7549], ["O", 0.8375, 0.1472, 0.6624], ["O", 0.4752, 0.4917, 0.9617], ["O", 0.2098, 0.8014, 0.8463], ["O", 0.8408, 0.4205, 0.785], ["O", 0.4854, 0.5092, 0.6571], ["Al", 0.2692, 0.5118, 0.7785], ["O", 0.3943, 0.5854, 0.8068], ["Al", 0.7403, 0.7411, 0.7736], ["Zr", 0.3427, 0.2275, 0.8767], ["O", 0.0042, 0.8068, 0.9091], ["O", 0.9927, 0.5198, 0.6618], ["O", 0.642, 0.3349, 0.959], ["O", 0.9434, 0.1857, 0.7626], ["Zr", 0.8751, 0.8468, 0.6865], ["O", 0.1942, 0.8194, 0.6591], ["O", 0.3676, 0.6943, 0.6579], ["O", 0.7623, 0.9903, 0.7113], ["Al", 0.6088, 0.8678, 0.7334], ["O", 0.8532, 0.0037, 0.9049], ["O", 0.9121, 0.1203, 0.8164], ["O", 0.4709, 0.0395, 0.9592], ["O", 0.0265, 0.5254, 0.8332], ["N", 0.0495, 0.7223, 0.7839], ["O", 0.5059, 0.8146, 0.7006], ["Al", 0.7266, 0.5619, 0.7159], ["O", 0.9749, 0.9621, 0.854], ["O", 0.6307, 0.3822, 0.7082], ["O", 0.957, 0.7338, 0.8455], ["O", 0.0334, 0.1497, 0.7106], ["O", 0.347, 0.7264, 0.9594], ["O", 0.9952, 0.357, 0.7085], ["Al", 0.265, 0.4133, 0.835], ["Zr", 0.3146, 0.8469, 0.7442], ["Al", 0.8117, 0.0012, 0.9431], ["O", 0.6279, 0.9673, 0.9291], ["Al", 0.343, 0.3637, 0.6771], ["O", 0.7822, 0.6288, 0.7506], ["Zr", 0.6507, 0.6349, 0.9406], ["Al", 0.1798, 0.2225, 0.7365], ["Zr", 0.1087, 0.8969, 0.8716], ["Al", 0.3529, 0.8351, 0.6779], ["Al", 0.8907, 0.1783, 0.7268]]}, "structure_after_r2scan": {"lattice_angstrom": [[9.567, 5.524, 0.0], [-9.567, 5.524, 0.0], [0.0, 0.0, 45.317]], "sites_fractional": [["Ga", 0.0027, 0.5049, 0.6219], ["Ga", 0.1719, 0.8337, 0.6196], ["Ga", 0.0031, 0.0003, 0.6172], ["Ga", 0.1701, 0.3347, 0.6181], ["Ga", 0.3355, 0.6676, 0.6183], ["Ga", 0.3413, 0.1729, 0.6211], ["Ga", 0.5035, 0.501, 0.6176], ["Ga", 0.6684, 0.8334, 0.617], ["Ga", 0.5051, 0.0002, 0.6191], ["Ga", 0.6713, 0.3323, 0.6186], ["Ga", 0.8418, 0.6708, 0.6185], ["Ga", 0.8318, 0.1648, 0.6196], ["N", 0.1677, 0.6654, 0.6048], ["N", 0.3388, 0.0046, 0.6066], ["N", 0.1724, 0.1683, 0.6052], ["N", 0.3341, 0.5, 0.6042], ["N", 0.5026, 0.8342, 0.6037], ["N", 0.5058, 0.3353, 0.6049], ["N", 0.6724, 0.6679, 0.605], ["N", 0.8357, 0.0015, 0.6042], ["N", 0.6693, 0.1643, 0.6043], ["N", 0.8368, 0.5019, 0.6053], ["N", 0.0083, 0.8376, 0.6042], ["N", 0.0002, 0.3342, 0.6071], ["Ga", 0.1662, 0.666, 0.5621], ["Ga", 0.334, 0.0009, 0.5627], ["Ga", 0.1681, 0.1669, 0.562], ["Ga", 0.3331, 0.5003, 0.5615], ["Ga", 0.5, 0.8336, 0.5614], ["Ga", 0.5007, 0.3331, 0.5619], ["Ga", 0.6677, 0.6667, 0.5617], ["Ga", 0.8335, 0.0006, 0.5615], ["Ga", 0.6668, 0.1658, 0.5616], ["Ga", 0.8342, 0.5003, 0.5622], ["Ga", 0.0015, 0.8339, 0.5615], ["Ga", 0.9997, 0.334, 0.5627], ["N", 0.0, 0.5, 0.5477], ["N", 0.1667, 0.8333, 0.5477], ["N", 0.0, 0.0, 0.5477], ["N", 0.1667, 0.3333, 0.5477], ["N", 0.3333, 0.6667, 0.5477], ["N", 0.3333, 0.1667, 0.5477], ["N", 0.5, 0.5, 0.5477], ["N", 0.6667, 0.8333, 0.5477], ["N", 0.5, 0.0, 0.5477], ["N", 0.6667, 0.3333, 0.5477], ["N", 0.8333, 0.6667, 0.5477], ["N", 0.8333, 0.1667, 0.5477], ["Ga", 0.0, 0.5, 0.5045], ["Ga", 0.1667, 0.8333, 0.5045], ["Ga", 0.0, 0.0, 0.5045], ["Ga", 0.1667, 0.3333, 0.5045], ["Ga", 0.3333, 0.6667, 0.5045], ["Ga", 0.3333, 0.1667, 0.5045], ["Ga", 0.5, 0.5, 0.5045], ["Ga", 0.6667, 0.8333, 0.5045], ["Ga", 0.5, 0.0, 0.5045], ["Ga", 0.6667, 0.3333, 0.5045], ["Ga", 0.8333, 0.6667, 0.5045], ["Ga", 0.8333, 0.1667, 0.5045], ["N", 0.1667, 0.6667, 0.4904], ["N", 0.3333, 1.0, 0.4904], ["N", 0.1667, 0.1667, 0.4904], ["N", 0.3333, 0.5, 0.4904], ["N", 0.5, 0.8333, 0.4904], ["N", 0.5, 0.3333, 0.4904], ["N", 0.6667, 0.6667, 0.4904], ["N", 0.8333, 1.0, 0.4904], ["N", 0.6667, 0.1667, 0.4904], ["N", 0.8333, 0.5, 0.4904], ["N", 0.0, 0.8333, 0.4904], ["N", 1.0, 0.3333, 0.4904], ["Ga", 0.1667, 0.6667, 0.4472], ["Ga", 0.3333, 1.0, 0.4472], ["Ga", 0.1667, 0.1667, 0.4472], ["Ga", 0.3333, 0.5, 0.4472], ["Ga", 0.5, 0.8333, 0.4472], ["Ga", 0.5, 0.3333, 0.4472], ["Ga", 0.6667, 0.6667, 0.4472], ["Ga", 0.8333, 1.0, 0.4472], ["Ga", 0.6667, 0.1667, 0.4472], ["Ga", 0.8333, 0.5, 0.4472], ["Ga", 0.0, 0.8333, 0.4472], ["Ga", 1.0, 0.3333, 0.4472], ["N", 0.0, 0.5, 0.4331], ["N", 0.1667, 0.8333, 0.4331], ["N", 0.0, 0.0, 0.4331], ["N", 0.1667, 0.3333, 0.4331], ["N", 0.3333, 0.6667, 0.4331], ["N", 0.3333, 0.1667, 0.4331], ["N", 0.5, 0.5, 0.4331], ["N", 0.6667, 0.8333, 0.4331], ["N", 0.5, 0.0, 0.4331], ["N", 0.6667, 0.3333, 0.4331], ["N", 0.8333, 0.6667, 0.4331], ["N", 0.8333, 0.1667, 0.4331], ["Ga", 0.0, 0.5, 0.3899], ["Ga", 0.1667, 0.8333, 0.3899], ["Ga", 0.0, 0.0, 0.3899], ["Ga", 0.1667, 0.3333, 0.3899], ["Ga", 0.3333, 0.6667, 0.3899], ["Ga", 0.3333, 0.1667, 0.3899], ["Ga", 0.5, 0.5, 0.3899], ["Ga", 0.6667, 0.8333, 0.3899], ["Ga", 0.5, 0.0, 0.3899], ["Ga", 0.6667, 0.3333, 0.3899], ["Ga", 0.8333, 0.6667, 0.3899], ["Ga", 0.8333, 0.1667, 0.3899], ["N", 0.1667, 0.6667, 0.3758], ["N", 0.3333, 1.0, 0.3758], ["N", 0.1667, 0.1667, 0.3758], ["N", 0.3333, 0.5, 0.3758], ["N", 0.5, 0.8333, 0.3758], ["N", 0.5, 0.3333, 0.3758], ["N", 0.6667, 0.6667, 0.3758], ["N", 0.8333, 1.0, 0.3758], ["N", 0.6667, 0.1667, 0.3758], ["N", 0.8333, 0.5, 0.3758], ["N", 0.0, 0.8333, 0.3758], ["N", 1.0, 0.3333, 0.3758], ["H", 0.3333, 1.0, 0.3533], ["H", 0.1667, 0.1667, 0.3533], ["H", 0.3333, 0.5, 0.3533], ["H", 0.5, 0.8333, 0.3533], ["H", 0.6667, 0.6667, 0.3533], ["H", 0.6667, 0.1667, 0.3533], ["H", 0.8333, 0.5, 0.3533], ["H", 0.0, 0.8333, 0.3533], ["H", 1.0, 0.3333, 0.3533], ["Ga", 0.9969, 0.4959, 0.0001], ["Ga", 0.1609, 0.8289, 0.0004], ["Ga", 0.9946, 0.0002, 0.9992], ["Ga", 0.1636, 0.3336, 0.0019], ["Ga", 0.3323, 0.6718, 0.9988], ["Ga", 0.3276, 0.1658, 0.999], ["Ga", 0.4928, 0.4943, 0.0035], ["Ga", 0.6667, 0.8317, 0.0011], ["Ga", 0.4978, 0.004, 0.001], ["Ga", 0.6602, 0.3312, 0.9968], ["Ga", 0.833, 0.664, 0.9992], ["Ga", 0.8316, 0.1667, 0.0004], ["N", 0.1622, 0.6636, 0.0141], ["N", 0.3261, 0.9978, 0.0144], ["N", 0.1614, 0.1656, 0.0145], ["N", 0.3293, 0.5034, 0.0146], ["N", 0.5018, 0.8367, 0.0139], ["N", 0.495, 0.3292, 0.015], ["N", 0.6642, 0.6624, 0.014], ["N", 0.8306, 0.0004, 0.0146], ["N", 0.6675, 0.1694, 0.0138], ["N", 0.8299, 0.4964, 0.0131], ["N", 0.9945, 0.8329, 0.0139], ["N", 0.9971, 0.3318, 0.0148], ["Ga", 0.1661, 0.6663, 0.057], ["Ga", 0.332, 0.9999, 0.0571], ["Ga", 0.1663, 0.1661, 0.0572], ["Ga", 0.3325, 0.501, 0.0576], ["Ga", 0.5003, 0.834, 0.057], ["Ga", 0.4997, 0.3317, 0.0573], ["Ga", 0.6672, 0.6663, 0.0573], ["Ga", 0.8336, 0.0005, 0.0574], ["Ga", 0.6671, 0.1677, 0.0568], ["Ga", 0.8322, 0.4989, 0.0564], ["Ga", 0.9991, 0.8334, 0.0569], ["Ga", 0.9995, 0.3332, 0.0576], ["N", 0.0, 0.5, 0.0714], ["N", 0.1667, 0.8333, 0.0714], ["N", 0.0, 0.0, 0.0714], ["N", 0.1667, 0.3333, 0.0714], ["N", 0.3333, 0.6667, 0.0714], ["N", 0.3333, 0.1667, 0.0714], ["N", 0.5, 0.5, 0.0714], ["N", 0.6667, 0.8333, 0.0714], ["N", 0.5, 0.0, 0.0714], ["N", 0.6667, 0.3333, 0.0714], ["N", 0.8333, 0.6667, 0.0714], ["N", 0.8333, 0.1667, 0.0714], ["Ga", 0.0, 0.5, 0.1146], ["Ga", 0.1667, 0.8333, 0.1146], ["Ga", 0.0, 0.0, 0.1146], ["Ga", 0.1667, 0.3333, 0.1146], ["Ga", 0.3333, 0.6667, 0.1146], ["Ga", 0.3333, 0.1667, 0.1146], ["Ga", 0.5, 0.5, 0.1146], ["Ga", 0.6667, 0.8333, 0.1146], ["Ga", 0.5, 0.0, 0.1146], ["Ga", 0.6667, 0.3333, 0.1146], ["Ga", 0.8333, 0.6667, 0.1146], ["Ga", 0.8333, 0.1667, 0.1146], ["N", 0.1667, 0.6667, 0.1287], ["N", 0.3333, 1.0, 0.1287], ["N", 0.1667, 0.1667, 0.1287], ["N", 0.3333, 0.5, 0.1287], ["N", 0.5, 0.8333, 0.1287], ["N", 0.5, 0.3333, 0.1287], ["N", 0.6667, 0.6667, 0.1287], ["N", 0.8333, 1.0, 0.1287], ["N", 0.6667, 0.1667, 0.1287], ["N", 0.8333, 0.5, 0.1287], ["N", 0.0, 0.8333, 0.1287], ["N", 1.0, 0.3333, 0.1287], ["Ga", 0.1667, 0.6667, 0.1719], ["Ga", 0.3333, 1.0, 0.1719], ["Ga", 0.1667, 0.1667, 0.1719], ["Ga", 0.3333, 0.5, 0.1719], ["Ga", 0.5, 0.8333, 0.1719], ["Ga", 0.5, 0.3333, 0.1719], ["Ga", 0.6667, 0.6667, 0.1719], ["Ga", 0.8333, 1.0, 0.1719], ["Ga", 0.6667, 0.1667, 0.1719], ["Ga", 0.8333, 0.5, 0.1719], ["Ga", 0.0, 0.8333, 0.1719], ["Ga", 1.0, 0.3333, 0.1719], ["N", 0.0, 0.5, 0.1861], ["N", 0.1667, 0.8333, 0.1861], ["N", 0.0, 0.0, 0.1861], ["N", 0.1667, 0.3333, 0.1861], ["N", 0.3333, 0.6667, 0.1861], ["N", 0.3333, 0.1667, 0.1861], ["N", 0.5, 0.5, 0.1861], ["N", 0.6667, 0.8333, 0.1861], ["N", 0.5, 0.0, 0.1861], ["N", 0.6667, 0.3333, 0.1861], ["N", 0.8333, 0.6667, 0.1861], ["N", 0.8333, 0.1667, 0.1861], ["Ga", 0.0, 0.5, 0.2292], ["Ga", 0.1667, 0.8333, 0.2292], ["Ga", 0.0, 0.0, 0.2292], ["Ga", 0.1667, 0.3333, 0.2292], ["Ga", 0.3333, 0.6667, 0.2292], ["Ga", 0.3333, 0.1667, 0.2292], ["Ga", 0.5, 0.5, 0.2292], ["Ga", 0.6667, 0.8333, 0.2292], ["Ga", 0.5, 0.0, 0.2292], ["Ga", 0.6667, 0.3333, 0.2292], ["Ga", 0.8333, 0.6667, 0.2292], ["Ga", 0.8333, 0.1667, 0.2292], ["N", 0.1667, 0.6667, 0.2434], ["N", 0.3333, 1.0, 0.2434], ["N", 0.1667, 0.1667, 0.2434], ["N", 0.3333, 0.5, 0.2434], ["N", 0.5, 0.8333, 0.2434], ["N", 0.5, 0.3333, 0.2434], ["N", 0.6667, 0.6667, 0.2434], ["N", 0.8333, 1.0, 0.2434], ["N", 0.6667, 0.1667, 0.2434], ["N", 0.8333, 0.5, 0.2434], ["N", 0.0, 0.8333, 0.2434], ["N", 1.0, 0.3333, 0.2434], ["H", 0.3333, 1.0, 0.2659], ["H", 0.1667, 0.1667, 0.2659], ["H", 0.3333, 0.5, 0.2659], ["H", 0.5, 0.8333, 0.2659], ["H", 0.6667, 0.6667, 0.2659], ["H", 0.6667, 0.1667, 0.2659], ["H", 0.8333, 0.5, 0.2659], ["H", 0.0, 0.8333, 0.2659], ["H", 1.0, 0.3333, 0.2659], ["Zr", 0.1438, 0.9839, 0.9364], ["N", 0.15, 0.1027, 0.7689], ["O", 0.6707, 0.6682, 0.697], ["N", 0.8967, 0.881, 0.7843], ["O", 0.9942, 0.4695, 0.9588], ["N", 0.7149, 0.6045, 0.8039], ["Zr", 0.9156, 0.3183, 0.808], ["Al", 0.0311, 0.6931, 0.6825], ["O", 0.8629, 0.4753, 0.9011], ["Al", 0.5017, 0.7374, 0.8223], ["Al", 0.5012, 0.6605, 0.679], ["O", 0.4777, 0.8877, 0.8257], ["O", 0.7123, 0.8287, 0.9613], ["Zr", 0.8125, 0.3674, 0.6911], ["O", 0.124, 0.8088, 0.96], ["N", 0.5967, 0.7202, 0.8553], ["O", 0.0141, 0.8279, 0.7063], ["Al", 0.6806, 0.4053, 0.8923], ["Al", 0.0536, 0.6835, 0.8219], ["O", 0.8215, 0.6394, 0.9578], ["Al", 0.3175, 0.3412, 0.946], ["O", 0.3578, 0.9623, 0.7069], ["Al", 0.3711, 0.9095, 0.8527], ["Zr", 0.5754, 0.4097, 0.8231], ["Al", 0.8469, 0.5753, 0.7792], ["Zr", 0.4457, 0.5525, 0.8816], ["O", 0.5325, 0.6971, 0.9147], ["Zr", 0.1843, 0.5107, 0.7156], ["O", 0.6874, 0.1393, 0.7941], ["O", 0.3248, 0.9939, 0.9202], ["O", 0.3664, 0.217, 0.6615], ["Al", 0.0049, 0.1651, 0.6735], ["N", 0.4182, 0.399, 0.8498], ["O", 0.1673, 0.344, 0.96], ["O", 0.5171, 0.2538, 0.9037], ["Al", 0.9713, 0.0728, 0.7853], ["O", 0.3067, 0.2507, 0.7123], ["Al", 0.01, 0.326, 0.9435], ["O", 0.5153, 0.9843, 0.6604], ["O", 0.9177, 0.2888, 0.853], ["O", 0.2581, 0.9469, 0.7733], ["O", 0.4413, 0.2451, 0.8008], ["O", 0.9849, 0.0093, 0.6581], ["O", 0.8677, 0.1678, 0.9592], ["O", 0.8926, 0.7132, 0.6577], ["O", 0.69, 0.3014, 0.6572], ["O", 0.1468, 0.0745, 0.8963], ["Zr", 0.6357, 0.8884, 0.8876], ["Zr", 0.9538, 0.1347, 0.8679], ["Al", 0.4747, 0.1743, 0.941], ["O", 0.6631, 0.8443, 0.8038], ["Zr", 0.9893, 0.6276, 0.9314], ["O", 0.9862, 0.0025, 0.958], ["Zr", 0.4408, 0.1789, 0.7026], ["O", 0.2092, 0.3878, 0.7477], ["Al", 0.6576, 0.971, 0.6771], ["O", 0.5125, 0.9427, 0.7529], ["O", 0.3401, 0.3701, 0.9083], ["O", 0.6645, 0.8308, 0.6583], ["O", 0.1896, 0.6981, 0.7065], ["O", 0.5942, 0.7278, 0.7511], ["O", 0.1634, 0.3077, 0.6602], ["O", 0.4711, 0.1669, 0.7481], ["O", 0.1386, 0.6315, 0.907], ["Al", 0.0637, 0.8892, 0.7749], ["O", 0.6701, 0.3733, 0.8542], ["O", 0.7259, 0.2017, 0.7266], ["Al", 0.333, 0.1335, 0.7747], ["O", 0.7237, 0.0279, 0.8559], ["O", 0.2531, 0.5163, 0.8639], ["O", 0.1328, 0.3821, 0.8044], ["O", 0.1541, 0.2325, 0.8526], ["Al", 0.686, 0.0094, 0.8173], ["O", 0.3183, 0.0413, 0.8578], ["Zr", 0.41, 0.8711, 0.9318], ["O", 0.0167, 0.312, 0.9049], ["Zr", 0.0458, 0.4759, 0.8766], ["O", 0.439, 0.8712, 0.8848], ["O", 0.348, 0.5106, 0.6987], ["O", 0.8738, 0.5595, 0.7044], ["Zr", 0.7958, 0.7842, 0.8306], ["N", 0.3141, 0.1781, 0.9571], ["O", 0.6435, 0.5418, 0.9021], ["Al", 0.6125, 0.1361, 0.7591], ["O", 0.2596, 0.6336, 0.7553], ["O", 0.8307, 0.138, 0.6626], ["O", 0.4724, 0.4887, 0.9619], ["O", 0.1936, 0.7897, 0.8458], ["O", 0.8287, 0.41, 0.7835], ["O", 0.4766, 0.5043, 0.6573], ["Al", 0.2561, 0.502, 0.7789], ["O", 0.3822, 0.5734, 0.8068], ["Al", 0.7218, 0.7279, 0.7724], ["Zr", 0.3373, 0.2201, 0.8779], ["O", 0.0196, 0.8047, 0.9074], ["O", 0.9935, 0.5201, 0.6625], ["O", 0.625, 0.3165, 0.9579], ["O", 0.931, 0.1799, 0.7629], ["Zr", 0.8685, 0.8387, 0.6866], ["O", 0.1892, 0.8157, 0.6595], ["O", 0.3606, 0.6893, 0.6581], ["O", 0.7483, 0.9845, 0.7123], ["Al", 0.5939, 0.8611, 0.7339], ["O", 0.8445, 0.994, 0.9042], ["O", 0.8954, 0.1099, 0.8163], ["O", 0.4798, 0.0322, 0.962], ["O", 0.0138, 0.5162, 0.8321], ["N", 0.0337, 0.712, 0.7827], ["O", 0.4949, 0.8083, 0.7007], ["Al", 0.7111, 0.5501, 0.715], ["O", 0.9549, 0.9525, 0.853], ["O", 0.6156, 0.37, 0.7065], ["O", 0.9424, 0.7261, 0.8435], ["O", 0.0187, 0.1395, 0.7112], ["O", 0.3446, 0.718, 0.9603], ["O", 0.9835, 0.3478, 0.7087], ["Al", 0.2515, 0.4002, 0.8352], ["Zr", 0.2967, 0.8339, 0.7451], ["Al", 0.8083, 0.9971, 0.9424], ["O", 0.6255, 0.9627, 0.9287], ["Al", 0.3352, 0.3586, 0.6775], ["O", 0.7636, 0.6147, 0.7499], ["Zr", 0.6445, 0.6317, 0.9403], ["Al", 0.1624, 0.2128, 0.7374], ["Zr", 0.0925, 0.8929, 0.8682], ["Al", 0.3462, 0.8296, 0.6786], ["Al", 0.8762, 0.1702, 0.7272]]}, "definitions": "The barrier for holes is the channel's valence edge less the insulator's, and that for electrons is the insulator's conduction edge less the channel's. By our own rule, the glass's valence edge passes over one filled level for every 20 anions, which in oxides usually puts it 0.2 to 0.7 eV under the highest, and with nitrogen can put it further. Its conduction edge passes over up to as many empty levels that are spread over fewer than ten atoms.", "run_times": ["r²SCAN and HSE06 on the channel's crystal (4 atoms): 11 s on 16 vCPUs (Intel Xeon).", "melt, quench and vibrations of the glass with PET-MAD, 6 runs (118 atoms): 1,166 to 4,016 s each on 4 vCPUs (AMD EPYC, Intel Xeon).", "r²SCAN relaxation of the glass in the DFT code, 6 runs (118 atoms): 136 to 766 s each on 16 vCPUs (AMD EPYC, Intel Xeon).", "levels of the glass in the DFT code, once with HSE06 and twice with dielectric-dependent PBE0, 6 runs (118 atoms): 195 to 764 s each on 16 vCPUs (AMD EPYC, Intel Xeon).", "melt and quench of the insulator on the channel with PET-MAD, 10 runs (295 atoms): 1,204 to 1,750 s each on 16 vCPUs (AMD EPYC, Intel Xeon).", "r²SCAN relaxation of the stack in the DFT code, 10 runs (385 atoms): 396 to 827 s each on 16 vCPUs (Intel Xeon)."]}